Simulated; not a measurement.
{"formula": "K2CoO2", "space_group": "P2_1/c", "property": "dielectric response", "method": {"name": "r²SCAN+U (U = 2.3 eV on Co) finite displacements for the vibrations and the Born charges, by forces and Berry phases, and HSE06 perturbation theory for the electronic permittivity, at 0 K, in its magnetic order", "program": "dft", "known_error": "In our tests of this method on magnetic insulators in which HSE06 gave a value, most of them with a U, the electronic permittivity was typically 5% from the measured one (12 crystals, whose mean errors reached 10%), and the static one typically 7% (15, many measured at room temperature, whose mean errors reached 21%)."}, "notes": ["Perturbation theory here doesn't take r²SCAN with spin, so the electronic permittivity is HSE06's, on the same structure.", "The indices and the reflectance, at normal incidence, hold well below the gap and above the vibrations, and the polarisability is by Clausius and Mossotti's relation. A single permittivity is a mean over directions, and the single index and the reflectance follow from the mean electronic permittivity. The principal indices are listed lowest first, and the birefringence is their spread.", "Tensors have x along a and y in the plane of a and b, and a Born tensor is that of the atom at its site's listed position, with a row for each direction of the field. An element's sites are numbered in the structure's order.", "The listed frequencies are harmonic, at Γ and transverse, with each degenerate set given once. Stability away from Γ wasn't calculated.", "The remaining notes are on the crystal's structure and ground state.", "In our tests on oxides, the gap in r²SCAN with a U missed measured ones by 0.5 eV on average, and was about as often too wide as too narrow.", "r²SCAN+U can choose the wrong magnetic order, or give one to a crystal that really has none."], "caution": "The crystal's structure or ground state is in some doubt; see the notes after the results.", "structure": {"cell": {"a": 6.532, "b": 9.474, "c": 6.896, "beta": 116.74}, "sites": [["K", "4e", 0.2172, 0.0851, 0.3968], ["K", "4e", 0.2508, 0.7375, 0.6392], ["Co", "4e", 0.3025, 0.0677, 0.9045], ["O", "4e", 0.0447, 0.1518, 0.7253], ["O", "4e", 0.4885, 0.0175, 0.1962]], "relaxed_in": "r²SCAN+U (U = 2.3 eV on Co)", "starting_structure": "a calculated one from the Materials Project"}, "values": {"static_permittivity": 6.62, "electronic_permittivity": 2.84, "ionic_permittivity": 3.77, "refractive_index": 1.69, "principal_refractive_indices": [1.634, 1.675, 1.748], "birefringence": 0.114, "reflectance_below_the_gap": 0.065, "electronic_polarisability_Å3_per_formula_unit": 8.66, "static_permittivity_tensor": [[6.81, 0, -0.44], [0, 6.03, 0], [-0.44, 0, 7.01]], "electronic_permittivity_tensor": [[2.89, 0, 0.19], [0, 2.81, 0], [0.19, 0, 2.83]], "born_charges_e": [{"site": "K1", "mean": 1.15, "tensor": [[1.09, 0.14, -0.09], [0.02, 1.12, -0.04], [-0.11, 0.09, 1.23]]}, {"site": "K2", "mean": 1.18, "tensor": [[1.21, -0.06, 0.09], [-0.02, 1.26, -0.01], [0.1, 0.05, 1.09]]}, {"site": "Co", "mean": 1.03, "tensor": [[1.2, -0.96, 0.4], [-0.99, 0.24, -0.6], [0.4, -0.57, 1.65]]}, {"site": "O1", "mean": -1.76, "tensor": [[-1.89, 0.5, -0.6], [0.53, -1.55, 0.43], [-0.49, 0.33, -1.82]]}, {"site": "O2", "mean": -1.61, "tensor": [[-1.6, 0.31, 0.21], [0.4, -1.07, 0.11], [0.11, 0.11, -2.15]]}], "infrared_active_frequencies_cm-1": [54, 74, 95, 97, 111, 112, 121, 131, 136, 147, 150, 151, 162, 163, 183, 194, 202, 214, 235, 249, 265, 428, 429, 527, 533, 672, 691], "permittivity_that_each_adds": [0.0, 0.0, 0.02, 0.06, 0.05, 0.0, 0.43, 0.1, 0.07, 0.01, 0.78, 0.19, 0.34, 0.34, 0.01, 0.08, 0.04, 0.34, 0.02, 0.2, 0.11, 0.23, 0.02, 0.01, 0.08, 0.05, 0.17], "other_optical_frequencies_cm-1": [71, 75, 78, 90, 99, 99, 108, 110, 126, 141, 146, 152, 152, 159, 166, 170, 174, 176, 207, 222, 225, 231, 232, 258, 376, 378, 570, 575, 693, 698], "highest_polar_longitudinal_frequency_cm-1": 752}, "ground_state": {"method": "r²SCAN+U", "program": "dft", "energy_above_hull_meV_per_atom": 7, "magnetic_order": "antiferromagnetic"}, "notes_on_the_results": {"notes": ["Of the 3.77 that the ions add to the mean permittivity, 0.78 comes from the vibration at 150 cm⁻¹ (kinetic energy 61% K, 26% Co and 14% O), 0.43 from that at 121 cm⁻¹ (54% K, 34% Co and 12% O) and 0.34 from that at 162 cm⁻¹ (78% K and 17% Co). The polar vibrations' mean frequency, weighted by what each adds and taken over inverse squares, is 167 cm⁻¹. That leaves out those under 111 cm⁻¹, which together add only 0.09.", "The lowest optical vibration's kinetic energy is 50% Co, 35% K and 15% O, and the highest one's 77% O and 23% Co.", "The structure's symmetry forbids piezoelectricity.", "For comparison, the crystal was relaxed again and calculated wholly in PBEsol, with a U of 3.32 eV on Co. Its volume there is 2.4% smaller. Its gap on the k-mesh is then 2.32 eV. That gives a mean electronic permittivity of 3.26 and a static one of 7.44, with the lowest vibration at 58 cm⁻¹. That relaxation, and any run in PBEsol with phonons or Berry phases, count in this record's times, but not in its values.", "The remaining notes are on the crystal's structure and ground state.", "The lowest calculated mixture of competing phases rests on the fitted energy of Co, with which that metal's compounds are usually off by 0.1 eV for each of its atoms, and seldom by over 0.3. Alloys and other metal-rich compounds of Co are left out in r²SCAN+U, and one of them might lower the mixture."]}, "run_times": {"this_property": ["r²SCAN+U finite-difference Γ-point phonons with their ground state (20 atoms, 48 k-points, spin-polarised): 31 min on 16 vCPUs (Intel Xeon).", "r²SCAN+U single point with Berry-phase polarisation, 31 runs (20 atoms, 75 k-points, spin-polarised): 20 to 93 s each on 16 vCPUs, summing to 31 min.", "HSE06 single point (20 atoms, 16 k-points, spin-polarised): 6.7 min on 16 vCPUs (Intel Xeon).", "HSE06 DFPT permittivity and Born charges with their ground state (20 atoms, 16 k-points, further k-points of its own for the field's response, spin-polarised): 12 min on 32 vCPUs (Intel Xeon).", "PBEsol+U single point, 4 runs (20 atoms, spin-polarised): from 19 s (20 k-points, light settings) to 34 s (24 k-points) on 4 vCPUs (AMD EPYC), summing to 1.8 min.", "PBEsol+U single point (20 atoms, 96 k-points, spin-polarised): 26 s on 16 vCPUs (AMD EPYC).", "PBEsol+U search for the lowest filling of the orbitals, 2 runs (20 atoms, spin-polarised, light settings): 24 s (10 k-points) and 47 s (8 k-points) on 4 vCPUs (AMD EPYC).", "PBEsol+U relaxation (20 atoms, 24 k-points, spin-polarised, 6 steps): 20 s on 16 vCPUs (AMD EPYC).", "PBEsol+U single point with band energies, 2 runs (20 atoms, 96 k-points, spin-polarised): 30 s (bands at 20 k-points) and 53 s (bands at 77 k-points) on 16 vCPUs (AMD EPYC).", "PBEsol+U DFPT Γ-point phonons, permittivity and Born charges with their ground state (20 atoms, 48 k-points, further k-points of its own for the field's response, spin-polarised): 5.8 min on 16 vCPUs (Intel Xeon).", "Together these used 27 vCPU-hours."]}}